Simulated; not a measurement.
{"formula": "Ga7AlAs8", "space_group": "F-43m", "property": "surface energy and band edges", "of": {"face": "(1 0 0)", "termination": "half a plane of Ga, with 4 As at 1.42 Å beneath it as cut"}, "method": {"name": "r²SCAN on a slab, with HSE06 for the band edges that are marked so", "program": "dft", "known_error": "In our tests on ten faces, ionisation energies were on average 0.4 eV off in HSE06 and 0.8 in r²SCAN, and up to 1.1 and 1.7 too low (MgO), and seven faces' affinities 0.3 and 0.4 eV off on average, and up to 0.9 and 1.2; the surface energy is untested."}, "notes": ["The cut leaves half of one plane on each side, and a face that ends in a whole plane can have very different values.", "The cut breaks 12.4 Ga–As (2.45 to 2.46 Å) bonds per nm², for the two new faces together.", "The slab is bare and stoichiometric. A learned potential (PET-OMat) chose its cut and starting positions, from which r²SCAN relaxed it, with its middle held. A reconstruction may have been missed."], "caution": "Some of these results are doubtful; see the notes after them.", "values": {"surface_energy_J_per_m2": 0.97, "ionisation_energy_eV": 4.87, "electron_affinity_eV": 3.8, "ionisation_energy_hse06_eV": 5.03, "electron_affinity_hse06_eV": 3.56, "gap_at_face_eV": 1.08, "tensile_surface_stress_averaged_over_directions_N_per_m": -0.2, "outer_atoms_move_out_from_slab_middle_A": {"Ga": -1.17}}, "structure": {"cell": {"a": 11.337}, "sites": [["Ga", "4a", 0, 0, 0], ["Ga", "24g", 0.0002, 0.25, 0.25], ["Al", "4b", 0.5, 0.5, 0.5], ["As", "16e", 0.3751, 0.3751, 0.3751], ["As", "16e", 0.875, 0.875, 0.875]], "relaxed_in": "r²SCAN", "starting_structure": "an ordered model of a disordered alloy, made by putting other elements into a structure from the Materials Project or the Crystallography Open Database and relaxing it with the learned potential PET-OMat", "slab": {"atoms": 48, "thickness_A": 17.0, "surface_cell": {"a": 8.02, "b": 8.02, "gamma": 90.0}}}, "ground_state": {"method": "r²SCAN", "program": "dft", "energy_above_hull_meV_per_atom": 1, "magnetic_order": "none"}, "notes_on_the_results": {"notes": ["Relaxing moves Ga atoms by up to 1.2 Å, so the values are of a face that has rearranged, and may no longer end as it was cut.", "The final run, on a finer mesh than the relaxation's, leaves forces of up to 0.16 eV/Å, so the moves are rough.", "The remaining notes are on the crystal's structure and ground state.", "At its size, the gap in r²SCAN is typically 20 to 40% too narrow, by our tests, and can be under half the real one."]}, "run_times": {"this_property": ["The learned potential PET-OMat, first guess at the structure, which DFT may not use (16 atoms): 8 s on 4 vCPUs (AMD EPYC).", "The learned potential PET-OMat, screening and relaxations of candidate slabs, 4 runs (at most 128 atoms): from 45 s (1 face) to 3.4 min (7 faces) on 16 vCPUs (AMD EPYC), summing to 7.0 min.", "r²SCAN single point, 15 runs: from 17 s (48 atoms, 9 k-points, cell with vacuum) to 9.6 min (80 atoms, 28 k-points, cell with vacuum) on 16 vCPUs, summing to 34 min.", "r²SCAN single point, 8 runs: from 19 s (16 atoms, 36 k-points) to 2.9 min (16 atoms, 490 k-points) on 4 vCPUs (AMD EPYC), summing to 6.8 min.", "r²SCAN relaxation in a fixed cell, 4 runs (4 k-points, cell with vacuum): from 16 s (32 atoms, 5 steps) to 69 s (80 atoms, 4 steps) on 16 vCPUs (AMD EPYC), summing to 2.4 min.", "r²SCAN single point with band energies, 2 runs (cell with vacuum): 29 s (48 atoms, 9 k-points, bands at 11 k-points) and 2.6 min (80 atoms, 6 k-points, bands at 14 k-points) on 16 vCPUs (AMD EPYC).", "r²SCAN single point with band energies, 2 runs (16 atoms, bands at 1 k-point): 10 s (3×3×3 k-mesh) and 14 s (4×4×4 k-mesh) on 4 vCPUs (AMD EPYC).", "HSE06 single point (16 atoms, 4×4×4 k-mesh): 37 s on 16 vCPUs (AMD EPYC).", "HSE06 single point, 2 runs (4 k-points, cell with vacuum): 7.6 min (32 atoms) and 37 min (48 atoms) on 16 vCPUs (AMD EPYC).", "Together these used 25 vCPU-hours.", "These runs were for 6 cuts of its faces together."]}}